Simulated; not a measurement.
{"formula": "Fe4Nb2O9", "space_group": "Cc", "property": "refractive index and optical absorption", "method": {"name": "r²SCAN+U by independent particles, moved to HSE06's gap, without excitons, local fields, phonons or spin–orbit coupling", "program": "dft", "known_error": "We have no test on magnets, and in our tests on 54 other crystals with direct gaps over 1.2 eV, it missed the refractive index measured below the gap by 3% on average."}, "notes": ["In a magnet one shift for all transitions is crude, and those within an ion's own shell, which colour many such crystals, are missing.", "The onsets share the error of HSE06's gap. In our tests on 44 magnetic insulators of 3d metals, HSE06 missed the measured gap, mostly an edge of absorption, by 0.7 eV on average, and was usually too wide.", "The remaining notes are on the crystal's structure and ground state.", "In our tests on oxides, the gap in r²SCAN with a U missed measured ones by 0.5 eV on average, and was about as often too wide as too narrow.", "r²SCAN+U can choose the wrong magnetic order, or give one to a crystal that really has none.", "With a U, an order of the d orbitals can distort a crystal far more than it really does."], "caution": "The crystal's structure or ground state is in some doubt; see the notes after the results.", "values": {"refractive_index_at_long_wavelengths": 2.26, "electronic_permittivity": 5.1, "refractive_index_at_589_nm": 2.39, "refractive_index_at_589_nm_by_polarisation": {"at 4° from c": 2.31, "nearly perpendicular to the bc plane": 2.42, "along b": 2.43}, "birefringence_at_long_wavelengths": 0.098, "birefringence_at_589_nm": 0.128, "abbe_number": null, "onset_of_direct_absorption_at_1_per_μm_eV": 2.58, "onset_above_band_gap_eV": 0.12, "onset_of_direct_absorption_at_10_per_μm_eV": 3.0, "direct_absorption_at_589_nm_per_μm": 0, "efficiency_of_an_ideal_solar_cell_0.5_μm_thick_by_direct_absorption_percent": 10.8}, "structure": {"cell": {"a": 9.058, "b": 5.233, "c": 14.249, "beta": 90.03}, "sites": [["Fe", "4a", 0, 0.0045, 0], ["Fe", "4a", 0.0044, 0.0156, 0.7069], ["Fe", "4a", 0.3329, 0.0063, 0.8861], ["Fe", "4a", 0.3361, 0.0196, 0.679], ["Nb", "4a", 0.1633, 0.4876, 0.0502], ["Nb", "4a", 0.1701, 0.4782, 0.3353], ["O", "4a", 0.0032, 0.3251, 0.2774], ["O", "4a", 0.0063, 0.3321, 0.6122], ["O", "4a", 0.0194, 0.3671, 0.9406], ["O", "4a", 0.1567, 0.1642, 0.1074], ["O", "4a", 0.1619, 0.2063, 0.4457], ["O", "4a", 0.1879, 0.1893, 0.7789], ["O", "4a", 0.3037, 0.3678, 0.9422], ["O", "4a", 0.3264, 0.3024, 0.2776], ["O", "4a", 0.3372, 0.3697, 0.6037]], "relaxed_in": "r²SCAN+U (U = 2.5 eV on Fe)", "starting_structure": "a calculated one from the Materials Project"}, "ground_state": {"method": "r²SCAN+U", "program": "dft", "energy_above_hull_meV_per_atom": 0, "magnetic_order": "ferrimagnetic"}, "notes_on_the_results": {"notes": ["Every transition is moved up by 0.55 eV, which makes the least direct gap 2.48 eV, as in HSE06. That is also its band gap, to within 0.02 eV.", "The transition across r²SCAN+U's least direct gap, at Γ, is weak: its Kane energy 2|p|²/m is 0.06 eV, as a mean over polarisations. The first transition at that point whose mean Kane energy is 1 eV or more lies 1.82 eV higher.", "The polarisations' onsets lie close together: their spread, from where one reaches 1 per μm to where all do, is 0.04 eV.", "Up to 9 eV, the mean ε₂, smoothed by 0.1 eV, has peaks of 1.6 at 3.3 eV, 4.6 at 4.8 eV and 4.7 at 6.1 eV.", "The mean index rises by 0.1879 from 656 to 486 nm, for an Abbe number of 7.4, which doesn't count, since the crystal absorbs at or near those wavelengths.", "Sunlight (AM1.5G) offers 6.7 mA/cm² above the band gap of 2.46 eV, of which a film 500 nm thick on a mirror, with no reflection at its front, absorbs 5.5. With only the radiative loss of a perfect absorber with that gap, a film's efficiency would be 10.8%.", "The remaining notes are on the crystal's structure and ground state.", "The crystal's relaxation began in space group P-3c1 with 30 atoms in the primitive cell, and didn't keep that symmetry.", "The lowest calculated mixture of competing phases rests on the fitted energy of Fe, with which that metal's compounds are usually off by 0.1 eV for each of its atoms, and seldom by over 0.3. Alloys and other metal-rich compounds of Fe are left out in r²SCAN+U, and one of them might lower the mixture.", "Its opposed Fe moments are equal, as in an antiferromagnet, and it counts as ferrimagnetic only because no symmetry relates their sites."]}, "run_times": {"this_property": ["HSE06 single point with band energies (30 atoms, 30 k-points, bands at 4 k-points, spin-polarised): 7.8 min on 16 vCPUs (Intel Xeon).", "r²SCAN+U single point with independent-particle optics (30 atoms, 120 k-points, 60-point k-mesh for the optics, 283 bands, k·p interpolation between the k-points, spin-polarised): 3.2 min on 16 vCPUs (Intel Xeon).", "r²SCAN+U single point with independent-particle optics (30 atoms, 120 k-points, 1 k-point for the optics, 101 empty bands, spin-polarised): 4.8 min on 16 vCPUs (Intel Xeon).", "Together these used 4.2 vCPU-hours."]}}